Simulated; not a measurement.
{"formula": "CaBi2O4", "space_group": "Imma", "property": "band gap under pressure", "method": {"name": "r²SCAN, from cells of slightly less and more volume with the shape and atoms relaxed, at 0 K", "program": "dft", "known_error": "In our tests of r²SCAN on nine mostly stiff crystals without moments, the gap's dE/d ln V was on average 1.0 eV from the measured one and its dE/dP 7 meV per GPa, though a soft crystal's error per GPa can be many times that."}, "notes": ["The slopes leave out spin–orbit coupling, which can change them.", "The remaining notes are on the crystal's structure and ground state.", "The gap in r²SCAN is typically 20 to 30% too narrow, by our tests.", "With spin–orbit coupling a gap in r²SCAN is usually too narrow, so it needn't be nearer the real one than the gap without."], "caution": "Some of these results are doubtful; see the notes after them.", "structure": {"cell": {"a": 6.867, "b": 7.062, "c": 9.791}, "sites": [["Ca", "4a", 0, 0, 0], ["Bi", "4c", 0.25, 0.25, 0.25], ["Bi", "4e", 0, 0.25, 0.6255], ["O", "8h", 0, 0.0168, 0.241], ["O", "8i", 0.2365, 0.25, 0.0076]], "relaxed_in": "r²SCAN", "starting_structure": "a calculated one from the Alexandria database"}, "values": {"gap_slope_with_pressure_meV_per_GPa": 0.5, "gap_slope_with_log_volume_eV": -0.05, "least_direct_gap_slope_with_log_volume_eV": -0.14, "hydrostatic_bulk_modulus_GPa": 110}, "ground_state": {"method": "r²SCAN", "program": "dft", "energy_above_hull_meV_per_atom": 119, "band_gap_eV": 1.95, "band_gap_with_spin_orbit_eV": 1.49, "magnetic_order": "none"}, "notes_on_the_results": {"notes": ["With 2% less and more volume (steps of 0.02 in ln V), and the shape and atoms relaxed, the pressure changes by +2.31 and −2.11 GPa, which is a bulk modulus of 110 GPa. Each 1% of volume changes a by 0.28%, b by 0.41% and c by 0.30%.", "The r²SCAN gap changes by +2 meV when squeezed and by 0 meV when stretched, so dE/d ln V is −0.05 eV and dE/dP is 0.5 meV per GPa. The two sides differ, so that slope is rough.", "The least direct gap changes by +3 meV when squeezed and by −2 meV when stretched, so its dE/d ln V is −0.14 eV and its dE/dP is 1.2 meV per GPa.", "A slope of under 1 eV in the volume is within the method's error, so even its sign is unsure.", "The remaining notes are on the crystal's structure and ground state.", "The crystal lies 119 meV per atom above another structure of this formula, one from the Materials Project in space group C2/c."]}, "run_times": {"this_property": ["r²SCAN relaxation in a fixed cell, 8 runs (14 atoms, 192 k-points): from 11 s (2 steps) to 13 s (4 steps) on 16 vCPUs (AMD EPYC), summing to 95 s.", "r²SCAN single point with band energies, 3 runs (14 atoms, 48 k-points, bands at 40 k-points): 10 to 13 s each on 4 vCPUs (AMD EPYC), summing to 33 s.", "Together these used 28 vCPU-minutes."]}}